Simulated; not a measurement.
{"formula": "Sr8ON4", "space_group": "F-43m", "property": "band gap under pressure", "method": {"name": "r²SCAN+rVV10, from cells of slightly less and more volume with the shape and atoms relaxed, at 0 K", "program": "dft", "known_error": "In our tests of r²SCAN on nine mostly stiff crystals without moments, the gap's dE/d ln V was on average 1.0 eV from the measured one and its dE/dP 7 meV per GPa, though a soft crystal's error per GPa can be many times that."}, "caution": "Some of these results are doubtful; see the notes after them.", "structure": {"cell": {"a": 10.899}, "sites": [["Sr", "16e", 0.1337, 0.1337, 0.1337], ["Sr", "16e", 0.6107, 0.6107, 0.6107], ["O", "4a", 0, 0, 0], ["N", "16e", 0.377, 0.377, 0.377]], "relaxed_in": "r²SCAN+rVV10", "starting_structure": "a calculated one from the Alexandria database"}, "values": {"gap_slope_with_pressure_meV_per_GPa": -22.8, "gap_slope_with_log_volume_eV": 1.06, "least_direct_gap_slope_with_log_volume_eV": -0.08, "hydrostatic_bulk_modulus_GPa": 46.5}, "ground_state": {"method": "r²SCAN+rVV10", "program": "dft", "energy_above_hull_meV_per_atom": 62, "band_gap_eV": 0.54, "magnetic_order": "none"}, "notes_on_the_results": {"notes": ["With 2% less and more volume (steps of 0.02 in ln V), and the shape and atoms relaxed, the pressure changes by +0.97 and −0.89 GPa, which is a bulk modulus of 46.5 GPa.", "The r²SCAN+rVV10 gap changes by −23 meV when squeezed and by +20 meV when stretched, so dE/d ln V is 1.06 eV and dE/dP is −22.8 meV per GPa.", "The least direct gap changes by +1 meV when squeezed and by −3 meV when stretched, so its dE/d ln V is −0.08 eV and its dE/dP is 1.7 meV per GPa. The two sides differ, so that slope is rough.", "A slope of under 1 eV in the volume is within the method's error, so even its sign is unsure.", "The remaining notes are on the crystal's structure and ground state.", "At its size, the gap in r²SCAN+rVV10 is typically 20 to 40% too narrow, by our tests, and can be under half the real one."]}, "run_times": {"this_property": ["r²SCAN+rVV10 relaxation in a fixed cell, 3 runs (13 atoms, 5×5×5 k-mesh): from 8 s (2 steps) to 10 s (4 steps) on 16 vCPUs (AMD EPYC), summing to 28 s.", "r²SCAN+rVV10 single point with band energies, 3 runs (13 atoms, 4×4×4 k-mesh, bands at 10 k-points): 10 to 11 s each on 4 vCPUs (AMD EPYC), summing to 31 s.", "Together these used 9.5 vCPU-minutes."]}}